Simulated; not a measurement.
{"material": "Na(110) on Ta-ended TaN(0001) (tungsten carbide structure)", "family": "metal films on conducting carbides and nitrides", "design": {"metal": "Na(110)", "substrate": "theta-TaN(0001):Ta"}, "interface": "Na(110) on Ta-ended TaN(0001) (tungsten carbide structure)", "metal_structure": "bcc", "model": "A clean film on a clean face, at 0 K. It is strained to a common cell with at least six of its atoms to a layer, and never to a smaller one or a multiple of that, even where the two lattices match, so it usually meets the face at many different sites. The work of adhesion is the work to part them, or twice the metal's surface energy if that is less. The contact angle follows from it by the Young–Dupré equation.", "method": "r²SCAN+rVV10 with PAW at 450 eV, in the DFT code. The learned potential PET-MAD searched for the face's reconstruction and the film's placing, and DFT relaxed the lowest that it found, with the ceramic's lower half held and the film's outer layers rigid. There is no dipole correction. Each material's crystal and surface energy, and an insulator's band edges, were calculated once beforehand, and aren't among this design's timed runs.", "check_against_measurements": {"summary": "The work of adhesion was compared with published wetting, mostly read at second hand (Samsonov 1980, Xiao 1996, Nicholas 1998, Frage 2002, and others). Nearly all is of liquid drops, whose works were divided by 0.78, the median ratio of the liquids' measured tensions to the calculated surface energies. Only six pairs on these crystals were scored, too few for a verdict. Changes between Ag, Cu, Co and Ni on TiN were 0.89 J/m² off, against 1.68 for predicting none. The one change of substrate was 2.7 J/m² off, against a single doubtful angle for Co on ZrN, so the least change is supported only for a change of metal. On TiN and TiC, Ag, Cu, Co and Sn came out 0.5 to 1.2 J/m² too high. Pairs that reacted in the laboratory or were disputed were left out, though some are allowed here, such as Co on TiC. The angle was not scored, and the height is unchecked. Those six are all on the rock salt structure. Two that were found later, Cu on Mo₂C and Ag on Ti₂SnC, were missed by 0.1 and 0.2 J/m². The second was calculated to wet fully, so its value is just twice silver's surface energy. The other structures are unchecked, as are films of Sb, Bi and compounds.", "properties": {"work of adhesion": {"bar": "missed, with an error in a change of 1.30 J/m² where at most 0.45 was allowed, on 4 independent changes where 8 were needed", "least_change_taken_as_resolved": "1.5 J/m²"}}}, "warnings": ["This face's ending names its highest atoms, or an ionic crystal's highest cation, which needn't make up its whole outer plane."], "work_of_adhesion_J_per_m2": 0.53, "work_to_part_J_per_m2": 1.62, "work_to_part_before_sides_relax_J_per_m2": 1.64, "work_to_part_by_PET_MAD_J_per_m2": 2.05, "given_back_as_sides_relax_J_per_m2": {"film": 0.01, "ceramic": 0.0}, "contact_angle_degrees": 0, "metal_surface_energy_J_per_m2": 0.26, "ceramic_surface_energy_mean_of_both_faces_J_per_m2": 4.51, "first_layer_above_highest_ceramic_atom_angstrom": 2.86, "first_layer_to_nearest_ceramic_atom": {"Na–Ta": {"least_angstrom": 2.93, "mean_angstrom": 3.13, "film_atoms": 7, "film_atoms_near_the_least": 7, "near_means_within_angstrom": 0.35}, "Na–N": {"least_angstrom": 4.33, "mean_angstrom": 4.49, "film_atoms": 7, "film_atoms_near_the_least": 7, "near_means_within_angstrom": 0.35}}, "in_the_top_angstrom_of_a_cell_of_the_bare_face": "1 Ta", "area_angstrom2": 89.2, "film_principal_strains": [0.0334, -0.0156], "angle_as_laid_between_film_shortest_in_plane_bond_and_face_shortest_repeat_degrees": 23.4, "k_mesh": [5, 2, 1], "crystals": ["TaN is indexed in P-6m2, with a = 2.930 Å, c = 2.880 Å, as DFT relaxed it. It started from the Crystallography Open Database's entry 1538016, which PET-MAD relaxed first."], "structure_relaxed_by_PET_MAD": {"cell_angstrom": [[-2.93, -5.075, 0.0], [11.719, -10.149, 0.0], [0.0, 0.0, 29.84]], "elements": ["Ta", "Ta", "Ta", "Ta", "Ta", "Ta", "Ta", "Ta", "Ta", "Ta", "Ta", "Ta", "N", "N", "N", "N", "N", "N", "N", "N", "N", "N", "N", "N", "Ta", "Ta", "Ta", "Ta", "Ta", "Ta", "Ta", "Ta", "Ta", "Ta", "Ta", "Ta", "N", "N", "N", "N", "N", "N", "N", "N", "N", "N", "N", "N", "Ta", "Ta", "Ta", "Ta", "Ta", "Ta", "Ta", "Ta", "Ta", "Ta", "Ta", "Ta", "N", "N", "N", "N", "N", "N", "N", "N", "N", "N", "N", "N", "Na", "Na", "Na", "Na", "Na", "Na", "Na", "Na", "Na", "Na", "Na", "Na", "Na", "Na", "Na", "Na", "Na", "Na", "Na", "Na", "Na", "Na", "Na", "Na", "Na", "Na", "Na", "Na"], "positions_angstrom": [[-2.936, -5.08, 12.406], [-1.464, -2.543, 12.328], [1.453, -2.556, 12.393], [0.003, -5.066, 12.395], [2.951, -5.09, 12.366], [2.93, -10.157, 12.394], [1.44, -7.604, 12.398], [4.393, -7.618, 12.393], [7.341, -7.628, 12.399], [5.839, -10.142, 12.364], [8.786, -10.171, 12.392], [7.335, -12.684, 12.394], [8.78, -11.837, 10.903], [10.257, -9.307, 10.926], [-1.469, -4.237, 10.91], [0.002, -1.687, 10.91], [-0.001, -6.768, 10.924], [2.926, -6.768, 10.915], [1.458, -4.227, 10.916], [4.393, -4.228, 10.915], [4.39, -9.303, 10.91], [5.861, -6.768, 10.925], [5.856, -11.847, 10.915], [7.326, -9.3, 10.915], [0.0, -0.0, 9.491], [-1.466, -2.537, 9.482], [1.466, -2.536, 9.488], [-0.001, -5.076, 9.488], [2.928, -5.073, 9.486], [5.859, -5.075, 9.489], [1.466, -7.612, 9.489], [4.395, -7.611, 9.489], [7.324, -7.611, 9.489], [5.86, -10.15, 9.486], [8.79, -10.146, 9.487], [7.322, -12.688, 9.488], [8.79, -11.841, 8.089], [10.254, -9.303, 8.089], [-1.465, -4.229, 8.089], [0.0, -1.692, 8.089], [0.0, -6.766, 8.089], [2.93, -6.766, 8.089], [1.465, -4.229, 8.089], [4.395, -4.229, 8.089], [4.395, -9.303, 8.089], [5.86, -6.766, 8.089], [5.86, -11.841, 8.089], [7.325, -9.303, 8.089], [0.0, -0.0, 6.539], [-1.465, -2.537, 6.539], [1.465, -2.537, 6.539], [0.0, -5.075, 6.539], [2.93, -5.075, 6.539], [5.86, -5.075, 6.539], [1.465, -7.612, 6.539], [4.395, -7.612, 6.539], [7.325, -7.612, 6.539], [5.86, -10.149, 6.539], [8.79, -10.149, 6.539], [7.325, -12.687, 6.539], [8.79, -11.84, 5.5], [10.255, -9.303, 5.5], [-1.464, -4.228, 5.5], [0.001, -1.691, 5.5], [0.001, -6.766, 5.5], [2.931, -6.766, 5.5], [1.466, -4.228, 5.5], [4.396, -4.228, 5.5], [4.396, -9.303, 5.5], [5.861, -6.766, 5.5], [5.861, -11.84, 5.5], [7.326, -9.303, 5.5], [3.045, -11.977, 15.261], [6.532, -10.607, 15.269], [6.895, -14.165, 15.308], [10.217, -12.695, 15.204], [10.594, -16.3, 15.296], [13.865, -14.843, 15.259], [2.704, -8.4, 15.28], [4.097, -5.81, 18.394], [4.538, -9.446, 18.399], [4.947, -13.065, 18.407], [8.314, -11.622, 18.413], [8.716, -15.239, 18.452], [12.046, -13.778, 18.411], [12.479, -17.414, 18.402], [3.055, -11.972, 21.363], [6.404, -10.522, 21.363], [6.822, -14.147, 21.363], [10.171, -12.697, 21.363], [10.589, -16.322, 21.363], [13.938, -14.872, 21.363], [2.637, -8.347, 21.363], [4.102, -5.81, 24.34], [4.52, -9.435, 24.34], [4.939, -13.059, 24.34], [8.287, -11.61, 24.34], [8.706, -15.234, 24.34], [12.054, -13.784, 24.34], [12.473, -17.409, 24.34]]}, "structure_relaxed_by_DFT": {"cell_angstrom": [[-2.93, -5.075, 0.0], [11.719, -10.149, 0.0], [0.0, 0.0, 29.84]], "elements": ["Ta", "Ta", "Ta", "Ta", "Ta", "Ta", "Ta", "Ta", "Ta", "Ta", "Ta", "Ta", "N", "N", "N", "N", "N", "N", "N", "N", "N", "N", "N", "N", "Ta", "Ta", "Ta", "Ta", "Ta", "Ta", "Ta", "Ta", "Ta", "Ta", "Ta", "Ta", "N", "N", "N", "N", "N", "N", "N", "N", "N", "N", "N", "N", "Ta", "Ta", "Ta", "Ta", "Ta", "Ta", "Ta", "Ta", "Ta", "Ta", "Ta", "Ta", "N", "N", "N", "N", "N", "N", "N", "N", "N", "N", "N", "N", "Na", "Na", "Na", "Na", "Na", "Na", "Na", "Na", "Na", "Na", "Na", "Na", "Na", "Na", "Na", "Na", "Na", "Na", "Na", "Na", "Na", "Na", "Na", "Na", "Na", "Na", "Na", "Na"], "positions_angstrom": [[-2.933, -5.07, 12.39], [-1.463, -2.536, 12.339], [1.462, -2.543, 12.371], [0.002, -5.067, 12.373], [2.937, -5.077, 12.354], [2.93, -10.151, 12.367], [1.453, -7.602, 12.374], [4.396, -7.61, 12.368], [7.332, -7.614, 12.374], [5.85, -10.142, 12.355], [8.79, -10.155, 12.372], [7.329, -12.684, 12.374], [8.789, -11.84, 10.905], [10.254, -9.303, 10.918], [-1.467, -4.233, 10.912], [0.003, -1.687, 10.911], [-0.005, -6.763, 10.913], [2.927, -6.769, 10.911], [1.469, -4.231, 10.91], [4.397, -4.226, 10.911], [4.39, -9.301, 10.906], [5.863, -6.768, 10.913], [5.86, -11.841, 10.913], [7.325, -9.304, 10.912], [-0.0, 0.0, 9.493], [-1.464, -2.537, 9.484], [1.466, -2.537, 9.491], [0.0, -5.075, 9.491], [2.93, -5.075, 9.488], [5.86, -5.074, 9.491], [1.464, -7.611, 9.49], [4.395, -7.612, 9.491], [7.325, -7.612, 9.491], [5.86, -10.149, 9.488], [8.79, -10.149, 9.491], [7.325, -12.687, 9.491], [8.79, -11.841, 8.089], [10.254, -9.303, 8.089], [-1.465, -4.229, 8.089], [0.0, -1.692, 8.089], [0.0, -6.766, 8.089], [2.93, -6.766, 8.089], [1.465, -4.229, 8.089], [4.395, -4.229, 8.089], [4.395, -9.303, 8.089], [5.86, -6.766, 8.089], [5.86, -11.841, 8.089], [7.325, -9.303, 8.089], [0.0, -0.0, 6.539], [-1.465, -2.537, 6.539], [1.465, -2.537, 6.539], [0.0, -5.075, 6.539], [2.93, -5.075, 6.539], [5.86, -5.075, 6.539], [1.465, -7.612, 6.539], [4.395, -7.612, 6.539], [7.325, -7.612, 6.539], [5.86, -10.149, 6.539], [8.79, -10.149, 6.539], [7.325, -12.687, 6.539], [8.79, -11.84, 5.5], [10.255, -9.303, 5.5], [-1.464, -4.228, 5.5], [0.001, -1.691, 5.5], [0.001, -6.766, 5.5], [2.931, -6.766, 5.5], [1.466, -4.228, 5.5], [4.396, -4.228, 5.5], [4.396, -9.303, 5.5], [5.861, -6.766, 5.5], [5.861, -11.84, 5.5], [7.326, -9.303, 5.5], [3.073, -11.983, 15.237], [6.566, -10.622, 15.275], [6.899, -14.181, 15.249], [10.175, -12.695, 15.272], [10.544, -16.288, 15.227], [13.825, -14.821, 15.268], [2.686, -8.38, 15.22], [4.102, -5.812, 18.349], [4.544, -9.449, 18.348], [4.964, -13.076, 18.345], [8.317, -11.628, 18.396], [8.716, -15.24, 18.397], [12.042, -13.779, 18.388], [12.466, -17.408, 18.335], [3.059, -11.974, 21.38], [6.407, -10.524, 21.38], [6.826, -14.149, 21.38], [10.174, -12.699, 21.38], [10.593, -16.324, 21.38], [13.941, -14.874, 21.38], [2.64, -8.349, 21.38], [4.105, -5.812, 24.356], [4.524, -9.437, 24.356], [4.942, -13.061, 24.356], [8.291, -11.612, 24.356], [8.709, -15.236, 24.356], [12.058, -13.786, 24.356], [12.476, -17.411, 24.356]]}, "work_of_adhesion_is_capped": "The calculated work to part is larger than the metal's own work of cohesion, so the work of adhesion is the latter. The work to part is the interface's, and a margin of under about 0.1 J/m² doesn't settle which would break first.", "run_times": ["search of a film's placings with PET-MAD (100 atoms): 45 s on 16 vCPUs (AMD EPYC).", "r²SCAN+rVV10 relaxation of a slab, 5 runs (28 to 100 atoms): 17 to 754 s each on 16 vCPUs (AMD EPYC, Intel Xeon)."]}